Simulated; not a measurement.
{"formula": "Ti4Co2Al5", "space_group": "P2/m", "property": "magnetic ground state among collinear orders", "method": {"name": "r²SCAN", "program": "dft", "known_error": "On metals of V to Ni other than oxides and halides in our tests, it told rightly whether a magnet has a net moment or is an antiferromagnet in 82 of 96, made strong magnets' net moments 14% too large on average, and gave moments to 13 of 22 that have no magnetic order. Its competing phases and elements may have used any of our builds. Put on one zero, their energies agreed within 0.13 meV per atom in nine of ten, but about one magnetic run in fifty ended in another state."}, "notes": ["The moments are spins alone, and a site's is that within a sphere whose radius is about 0.4 of its atom's shortest bond.", "A label such as Ti2 counts that element's sites, in the structure's order.", "r²SCAN puts the magnetic metals Cr, Fe and Co too low in energy beside many of their compounds, so one that has been made can seem unstable, most of all where that element is among its competing phases.", "Plain r²SCAN's moments in the antiferromagnetic metals that we tested were about right where the measured ones are large, but 1 to 2 μB too high where those are about 2 μB or less. Plain r²SCAN also gives moments, small or large, to many metals that have no magnetic order."], "caution": "Some of these results are doubtful; see the notes after them.", "structure": {"cell": {"a": 6.807, "b": 2.952, "c": 8.4, "beta": 94.61}, "sites": [["Ti", "2m", 0.2851, 0, 0.562], ["Ti", "2m", 0.3175, 0, 0.1434], ["Co", "2n", 0.4221, 0.5, 0.3602], ["Al", "1b", 0, 0.5, 0], ["Al", "2n", 0.0425, 0.5, 0.3279], ["Al", "2n", 0.3364, 0.5, 0.8557]], "relaxed_in": "r²SCAN", "starting_structure": "a calculated one from the Open Quantum Materials Database"}, "values": {"magnetic_order": "antiferromagnetic", "kind_of_order_is_decided_in_this_method": true, "net_moment_μB_per_formula_unit": 0.0, "site_moments_μB": {"Ti2": [0.08, -0.08], "Co": [0.74, -0.74]}, "list_of_orders": [{"order": "spins opposed in all of the Co–Co pairs at 2.50 Å, none at 6.22 Å, all at 6.36 Å and all at 6.41 Å", "energy_meV_per_magnetic_atom": -12.1}, {"order": "the ground state's order (spins opposed in all of the Co–Co pairs at 2.50 Å, none at 6.22 Å, none at 6.36 Å and all at 6.41 Å)", "energy_meV_per_magnetic_atom": -11.8}, {"order": "spins opposed in all of the Co–Co pairs at 2.50 Å, all at 6.22 Å, all at 6.36 Å and all at 6.41 Å", "energy_meV_per_magnetic_atom": -6.9}, {"order": "spins opposed in all of the Co–Co pairs at 2.50 Å, all at 6.22 Å, none at 6.36 Å and all at 6.41 Å", "energy_meV_per_magnetic_atom": -6.3}, {"order": "parallel spins (0.6 μB on Co)", "energy_meV_per_magnetic_atom": 0}]}, "ground_state": {"method": "r²SCAN", "program": "dft", "energy_above_hull_meV_per_atom": 106}, "notes_on_the_results": {"notes": ["By their coarse meshes of k-points, the list's energies can be several meV off.", "Spins are opposed in all of the Co–Co pairs at 2.50 Å and in none at 2.95 Å. The spins form (101) layers 2.2 to 2.9 Å apart, two up and two down.", "This is the lowest state found from 17 collinear starts. The list's distances and energies, per Co, are from rougher runs with fewer k-points, on the structure relaxed from parallel spins. With the two compared states relaxed and with the full k-points, this state lies 10.3 meV per Co below parallel spins. The order that is lowest in the list ends 1.2 meV per Co above this one. The list leaves out further states, from −0.7 up."]}}